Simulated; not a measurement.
{"material": "amorphous SiO₂/largely crystalline HfO₂ with an oxide layer of 50% Bi and 50% Ge", "family": "dipole layers between amorphous silica and largely crystalline hafnia", "design": {"dopant": "Ge", "codopant": "Bi", "share": 50}, "added_cations_1e14_per_cm2": {"Bi": 3.63, "Ge": 3.63}, "method": "Learned potentials made this structure. NEP89 quenched the two films, and PET-MAD relaxed them, and then, with every mass set to 25 u, melted the middle of the stack at 5000 K, held it at 3200 K for 4.5 ps, cooled it to 1400 K in 9 ps and then to 100 K, and relaxed it. r²SCAN at 500 eV (PAW, Γ point, dipole correction) then relaxed it for up to 12 steps, towards 0.12 eV/Å. Atoms tagged 0 stayed where the potentials put them, and those tagged 2 moved as one body. The undoped stacks' and crystalline oxides' values were calculated beforehand in the DFT code, with the same PAW files. A threshold shift is the vacuum step of a blank, which is the same stack with a layer of HfO₂, less this stack's.", "check_against_measurements": "This method missed its check: for six elements, differences between mean shifts were 0.32 V off, where 0.25 was allowed and predicting no change gives 0.44. That supports a large change's direction, and not its size. The other quantities are unchecked. No measured shift was compared for Bi. No measured shift was compared for Ge.", "limits": "There is no silicon channel, gate metal or fixed charge, and the layer was put at the interface by hand. The potentials have no explicit long-range electrostatics. PET-MAD's energies favour large dipoles more than r²SCAN's do, so it probably exaggerates differences between layers. The slab's free faces can set its gap. The melt's height is fixed by an assumed volume for each oxide, which the added thickness mostly repeats.", "note": "This is one small glass. Its step scatters from glass to glass by 0.6 to 1.2 V, depending on the layer, so only the mean of many is a prediction. A state's shares are as the DFT code divides it among the atoms, and another division would give other shares.", "zero_of_the_shifts": "The blank only adds HfO₂ to HfO₂, which should shift nothing, yet its vacuum step lies 0.26 ± 0.05 V from that of the stack with no layer, for an unknown cause. So the zero of these shifts is unsure by about that much, and those from the blank were mostly more negative than the measured ones.", "threshold_shift_of_all_cells_V": {"mean": -0.493, "standard_error": 0.067, "cells": 128, "mean_from_the_stack_with_no_layer": -0.228}, "r2SCAN": {"vacuum_step_hafnia_less_silica_eV": -1.095, "slab_gap_eV": 4.238, "highest_filled_state_shares": {"O": 0.95, "Si": 0.0, "Hf": 0.04, "Ge": 0.0, "Bi": 0.0}, "lowest_empty_state_shares": {"O": 0.45, "Si": 0.02, "Hf": 0.06, "Ge": 0.04, "Bi": 0.42}, "threshold_shift_V": -0.523, "largest_force_left_eV_per_angstrom": 0.081, "dopants": {"Bi": {"effective_coordination_number": 4.08, "oxygen_bond_angstrom": 2.213, "share_of_its_oxygens_on_Si": 0.31, "share_of_its_oxygens_on_Hf": 0.5}, "Ge": {"effective_coordination_number": 4.39, "oxygen_bond_angstrom": 1.788, "share_of_its_oxygens_on_Si": 0.33, "share_of_its_oxygens_on_Hf": 0.4}}, "Si_O_Si_bridges": 43, "oxygens_on_one_Si": 10, "O_O_bonds": 0}, "structure_from_the_learned_potentials": {"cell_angstrom": [10.5, 10.5, 30.0], "elements": "O O O O O O Si Si O Si Si O Si Si O O O Si O O O O O Si O Si O O O O O O Si O O Si Si Si O Si O O O O Si O O O Si O O Si Si Si O Si O O O Si O Si O O O Si O O O Si O O O Hf O Hf O O Hf O O O O O Hf Hf O O O O O O Hf O Hf O O O O Hf O O O O O O Hf Hf Hf Hf O O Hf O O O Hf Hf O O O Hf O O O Hf Hf Hf O Hf O O O Hf Hf O O Hf O O O O O Hf O O Ge O Bi O O Ge Bi O Bi Bi O Ge Ge O O O O O O O", "tags": "0100101101011100000011111000011001011101100101010000111000100011111111112112211222121222121121121111222111121211222221222121222221211211121121111111111111111111111111", "positions_angstrom": [[6.141, 8.973, 7.706], [8.146, 4.959, 13.03], [9.391, 1.949, 9.466], [10.166, 5.298, 6.66], [0.818, 7.643, 10.252], [6.963, 2.756, 8.818], [8.321, 3.192, 9.609], [2.937, 2.659, 14.68], [1.742, 6.793, 5.888], [4.24, 8.769, 10.931], [8.683, 5.002, 7.266], [6.06, 1.008, 12.756], [5.041, 2.217, 12.536], [2.251, 8.639, 13.22], [5.403, 3.307, 6.861], [3.148, 7.397, 8.065], [1.824, 9.548, 8.389], [3.17, 6.574, 6.66], [3.683, 3.306, 8.838], [4.172, 9.455, 9.455], [9.01, 0.433, 11.562], [5.957, 3.505, 12.882], [9.171, 6.946, 11.665], [3.646, 3.395, 10.457], [4.428, 7.204, 10.6], [0.199, 6.823, 6.41], [8.494, 9.266, 6.982], [4.538, 7.1, 5.932], [6.724, 8.22, 5.411], [2.198, 3.4, 11.184], [0.045, 3.075, 12.537], [7.877, 6.436, 7.045], [0.592, 8.653, 8.976], [4.518, 2.154, 11.007], [10.077, 9.801, 9.459], [9.02, 0.415, 9.945], [0.296, 6.997, 11.656], [5.741, 10.011, 13.213], [7.638, 0.006, 9.22], [7.778, 6.297, 12.204], [5.508, 9.197, 11.835], [3.407, 5.007, 6.912], [8.854, 4.558, 8.84], [0.939, 5.546, 12.027], [5.357, 8.448, 6.349], [6.763, 6.029, 10.949], [4.016, 9.436, 6.691], [1.859, 9.711, 14.41], [8.147, 7.855, 6.2], [7.968, 3.675, 6.581], [6.979, 1.038, 6.873], [7.304, 10.127, 7.694], [1.002, 0.225, 15.397], [5.273, 5.866, 10.311], [4.545, 9.995, 14.27], [4.506, 4.257, 7.827], [0.11, 7.644, 7.812], [5.345, 5.358, 8.741], [3.55, 9.607, 16.86], [3.329, 9.028, 8.14], [9.567, 7.525, 5.432], [6.842, 2.643, 7.209], [7.949, 3.259, 11.165], [1.917, 1.612, 15.404], [2.885, 9.164, 11.786], [7.6, 3.466, 12.749], [4.372, 4.729, 11.009], [0.393, 10.148, 16.767], [7.01, 7.224, 13.282], [1.344, 4.033, 12.447], [8.809, 8.557, 15.499], [6.136, 1.056, 16.353], [10.366, 3.625, 24.587], [3.388, 9.29, 18.852], [7.127, 9.664, 14.043], [10.364, 10.315, 23.062], [5.114, 9.197, 22.775], [6.942, 5.395, 20.904], [5.133, 6.648, 20.391], [5.113, 6.475, 22.576], [5.115, 3.946, 22.766], [6.862, 3.626, 24.585], [3.315, 5.352, 20.86], [8.614, 9.2, 22.769], [5.085, 1.275, 20.466], [6.864, 5.064, 23.056], [10.366, 6.431, 24.527], [10.362, 1.182, 24.539], [8.661, 10.453, 18.874], [1.613, 9.196, 22.77], [10.381, 7.946, 20.435], [3.38, 7.869, 20.471], [1.613, 7.723, 24.159], [4.925, 7.574, 18.486], [3.258, 3.983, 19.264], [8.615, 3.95, 22.773], [5.689, 8.051, 15.731], [5.192, 5.05, 19.115], [10.352, 2.566, 20.921], [1.808, 6.375, 17.228], [5.122, 1.224, 22.578], [8.614, 6.478, 22.573], [3.361, 8.871, 24.589], [6.895, 0.158, 20.986], [1.748, 0.021, 18.999], [3.417, 2.574, 20.749], [7.088, 4.06, 19.138], [1.614, 2.476, 24.164], [8.68, 6.74, 20.421], [5.113, 7.724, 24.162], [10.334, 5.376, 20.991], [6.711, 2.575, 20.388], [10.366, 5.062, 23.056], [3.364, 6.429, 24.531], [1.618, 6.473, 22.573], [10.362, 8.873, 24.586], [3.364, 10.31, 23.061], [10.477, 9.49, 18.846], [6.863, 6.432, 24.53], [6.864, 8.874, 24.588], [8.615, 1.23, 22.578], [1.665, 1.406, 20.503], [1.616, 3.943, 22.769], [8.168, 2.423, 13.828], [3.365, 3.623, 24.586], [3.365, 5.061, 23.056], [8.613, 7.728, 24.158], [5.116, 2.478, 24.16], [3.366, 1.181, 24.53], [8.574, 1.303, 20.442], [1.61, 1.223, 22.581], [6.959, 7.834, 20.133], [3.176, 4.896, 17.406], [6.864, 10.316, 23.063], [10.339, 3.932, 19.514], [10.375, 0.076, 20.769], [5.16, 10.288, 19.067], [8.614, 2.477, 24.164], [6.458, 3.712, 17.229], [4.492, 2.38, 18.509], [6.868, 1.183, 24.538], [10.246, 0.628, 14.374], [3.368, 0.051, 20.913], [1.612, 6.84, 20.506], [2.131, 3.902, 13.917], [8.766, 2.774, 18.927], [5.267, 2.435, 16.903], [3.71, 1.998, 13.421], [0.346, 1.024, 12.366], [3.368, 7.751, 13.939], [9.159, 7.872, 18.216], [9.142, 7.175, 16.597], [8.069, 0.881, 15.226], [0.082, 6.271, 16.283], [5.102, 5.986, 16.877], [6.83, 9.156, 18.396], [1.383, 5.42, 19.041], [7.251, 7.928, 14.854], [3.993, 8.702, 15.405], [1.518, 2.876, 18.996], [4.102, 3.095, 15.728], [8.719, 5.319, 18.973], [0.813, 7.995, 12.833], [7.62, 6.462, 16.069], [3.328, 7.146, 16.265], [1.654, 7.948, 18.508]]}, "structure_after_r2SCAN": {"cell_angstrom": [10.5, 10.5, 30.0], "elements": "O O O O O O Si Si O Si Si O Si Si O O O Si O O O O O Si O Si O O O O O O Si O O Si Si Si O Si O O O O Si O O O Si O O Si Si Si O Si O O O Si O Si O O O Si O O O Si O O O Hf O Hf O O Hf O O O O O Hf Hf O O O O O O Hf O Hf O O O O Hf O O O O O O Hf Hf Hf Hf O O Hf O O O Hf Hf O O O Hf O O O Hf Hf Hf O Hf O O O Hf Hf O O Hf O O O O O Hf O O Ge O Bi O O Ge Bi O Bi Bi O Ge Ge O O O O O O O", "tags": "0100101101011100000011111000011001011101100101010000111000100011111111112112211222121222121121121111222111121211222221222121222221211211121121111111111111111111111111", "positions_angstrom": [[6.141, 8.973, 7.706], [8.221, 4.968, 13.0], [9.391, 1.949, 9.466], [10.166, 5.298, 6.66], [0.911, 7.648, 10.223], [6.963, 2.756, 8.818], [8.327, 3.191, 9.602], [3.127, 2.652, 14.558], [1.742, 6.793, 5.888], [4.331, 8.768, 10.902], [8.683, 5.002, 7.266], [6.25, 1.04, 12.589], [5.173, 2.207, 12.444], [2.372, 8.635, 13.126], [5.403, 3.307, 6.861], [3.148, 7.397, 8.065], [1.824, 9.548, 8.389], [3.17, 6.574, 6.66], [3.683, 3.306, 8.838], [4.172, 9.455, 9.455], [9.079, 0.448, 11.56], [6.028, 3.51, 12.88], [9.299, 6.868, 11.567], [3.719, 3.382, 10.445], [4.509, 7.2, 10.597], [0.199, 6.823, 6.41], [8.494, 9.266, 6.982], [4.538, 7.1, 5.932], [6.724, 8.22, 5.411], [2.274, 3.313, 11.159], [0.145, 3.08, 12.503], [7.877, 6.436, 7.045], [0.592, 8.653, 8.976], [4.663, 2.167, 10.913], [10.077, 9.801, 9.459], [9.021, 0.415, 9.946], [0.417, 6.962, 11.611], [5.964, 10.044, 13.064], [7.638, 0.006, 9.22], [7.887, 6.269, 12.105], [5.648, 9.221, 11.712], [3.407, 5.007, 6.912], [8.854, 4.558, 8.84], [1.089, 5.522, 11.95], [5.357, 8.448, 6.349], [6.84, 5.976, 10.884], [4.016, 9.436, 6.691], [2.024, 9.766, 14.248], [8.147, 7.855, 6.2], [7.968, 3.675, 6.581], [6.979, 1.038, 6.873], [7.304, 10.127, 7.694], [1.201, 0.274, 15.241], [5.322, 5.851, 10.31], [4.768, 10.036, 14.114], [4.506, 4.257, 7.827], [0.11, 7.644, 7.812], [5.345, 5.358, 8.741], [3.767, 9.665, 16.64], [3.329, 9.028, 8.14], [9.567, 7.525, 5.432], [6.842, 2.643, 7.209], [7.985, 3.259, 11.16], [2.116, 1.641, 15.328], [2.968, 9.193, 11.708], [7.671, 3.474, 12.747], [4.402, 4.731, 11.017], [0.576, 10.175, 16.583], [7.154, 7.278, 13.121], [1.457, 4.015, 12.406], [9.083, 8.568, 15.27], [6.372, 1.001, 16.197], [10.671, 3.724, 24.304], [3.658, 9.342, 18.622], [7.36, 9.707, 13.878], [10.67, 10.414, 22.778], [5.42, 9.296, 22.491], [7.249, 5.458, 20.609], [5.44, 6.699, 20.109], [5.419, 6.574, 22.292], [5.42, 4.044, 22.482], [7.168, 3.724, 24.301], [3.628, 5.427, 20.577], [8.92, 9.299, 22.485], [5.382, 1.338, 20.185], [7.17, 5.162, 22.772], [10.672, 6.53, 24.243], [10.668, 1.28, 24.255], [8.925, 10.493, 18.617], [1.919, 9.294, 22.486], [10.678, 8.01, 20.198], [3.684, 7.934, 20.219], [1.919, 7.822, 23.875], [5.229, 7.594, 18.217], [3.554, 4.032, 19.008], [8.921, 4.049, 22.489], [5.94, 8.103, 15.551], [5.494, 5.089, 18.824], [10.646, 2.646, 20.65], [2.068, 6.394, 16.99], [5.428, 1.323, 22.294], [8.92, 6.576, 22.289], [3.667, 8.97, 24.306], [7.188, 0.238, 20.706], [2.018, 0.057, 18.757], [3.707, 2.65, 20.498], [7.397, 4.11, 18.839], [1.92, 2.575, 23.88], [8.984, 6.801, 20.135], [5.419, 7.823, 23.878], [10.63, 5.447, 20.705], [7.007, 2.641, 20.087], [10.672, 5.16, 22.772], [3.67, 6.527, 24.247], [1.924, 6.571, 22.289], [10.668, 8.971, 24.302], [3.67, 10.408, 22.777], [10.745, 9.538, 18.618], [7.169, 6.53, 24.246], [7.17, 8.972, 24.304], [8.921, 1.329, 22.294], [1.956, 1.476, 20.224], [1.922, 4.042, 22.485], [8.261, 2.458, 13.832], [3.671, 3.721, 24.302], [3.671, 5.16, 22.772], [8.919, 7.826, 23.874], [5.421, 2.576, 23.876], [3.672, 1.279, 24.247], [8.858, 1.371, 20.158], [1.916, 1.322, 22.297], [7.257, 7.903, 19.869], [3.442, 4.909, 17.132], [7.17, 10.414, 22.779], [10.639, 3.984, 19.239], [10.658, 0.156, 20.506], [5.456, 10.307, 18.819], [8.92, 2.576, 23.881], [6.754, 3.687, 16.955], [4.766, 2.398, 18.272], [7.174, 1.282, 24.254], [10.462, 0.706, 14.218], [3.666, 0.13, 20.626], [1.91, 6.905, 20.235], [2.302, 3.901, 13.835], [9.072, 2.821, 18.643], [5.541, 2.429, 16.674], [3.819, 1.941, 13.281], [0.48, 1.053, 12.199], [3.551, 7.789, 13.788], [9.46, 7.898, 17.98], [9.415, 7.184, 16.369], [8.31, 0.863, 15.138], [0.353, 6.287, 16.025], [5.356, 5.99, 16.6], [7.1, 9.189, 18.116], [1.688, 5.459, 18.791], [7.492, 7.975, 14.673], [4.245, 8.734, 15.227], [1.816, 2.924, 18.723], [4.361, 3.074, 15.52], [9.019, 5.374, 18.678], [0.939, 7.945, 12.797], [7.875, 6.497, 15.87], [3.592, 7.188, 16.079], [1.942, 7.978, 18.264]]}, "run_times": ["melt and quench of 2 cells with the learned potential PET-MAD, 64 runs (166 atoms): 2,166 to 7,622 s each on 4 vCPUs (AMD EPYC, Intel Xeon).", "r²SCAN relaxation, 128 runs (166 atoms): 136 to 1,329 s each on 16 vCPUs (AMD EPYC, Intel Xeon).", "HSE06 single point, 4 runs (166 atoms): 404 to 640 s each on 16 vCPUs (AMD EPYC, Intel Xeon)."]}